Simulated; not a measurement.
{"formula": "Nb3B2", "space_group": "P4/mbm", "property": "Bader charges", "method": {"name": "r²SCAN, with Bader's analysis of the density", "program": "our DFT code", "known_error": "In our tests on over 100 crystals, our DFT code's and VASP's mean charges of an element differed by 0.01 e in the median, and by about 0.3 e at most, in perchlorates, where our DFT code's match a calculation with all the electrons."}, "notes": ["Sites are numbered by element in the order of the structure's list, and are given only where an element's atoms differ by 0.05 e or more.", "A Bader charge is not an oxidation state: in a salt it's usually smaller, and in an alloy it also counts how the atoms share the space.", "Our own script averages the atoms' charges, and gives any maximum of the density on a bond between two like atoms of a non-metal or metalloid to those atoms.", "Electrons between the atoms, as in an electride, count as an atom's unless the density has a maximum there."], "structure": {"cell": {"a": 6.206, "c": 3.296}, "sites": [["Nb", "2a", 0, 0, 0], ["Nb", "4h", 0.1784, 0.6784, 0.5], ["B", "4g", 0.3946, 0.8946, 0]], "relaxed_in": "r²SCAN", "starting_structure": "a calculated one from the Materials Project"}, "values": {"mean_charges_e": {"Nb": 0.86, "B": -1.3}, "charges_of_unlike_sites_e": {"Nb1": 0.57, "Nb2": 1.01}, "mean_basin_volumes_Å3": {"Nb": 13.7, "B": 11.1}}, "ground_state": {"method": "r²SCAN", "program": "our DFT code", "energy_above_hull_meV_per_atom": 0, "magnetic_order": "none"}, "run_times": {"this_property": ["Our DFT code, r²SCAN single point with Bader charges (10 atoms, 640 k-points): 12 s on 4 vCPUs (AMD EPYC)."]}}